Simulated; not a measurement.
{"formula": "TiV2B6", "space_group": "P6/mmm", "property": "Bader charges", "method": {"name": "r²SCAN, with Bader's analysis of the density", "program": "our DFT code", "known_error": "In our tests on over 100 crystals, our DFT code's and VASP's mean charges of an element differed by 0.01 e in the median, and by about 0.3 e at most, in perchlorates, where our DFT code's match a calculation with all the electrons."}, "notes": ["A Bader charge is not an oxidation state: in a salt it's usually smaller, and in an alloy it also counts how the atoms share the space.", "Our own script averages the atoms' charges, and gives any maximum of the density on a bond between two like atoms of a non-metal or metalloid to those atoms.", "Electrons between the atoms, as in an electride, count as an atom's unless the density has a maximum there."], "structure": {"cell": {"a": 5.194, "c": 3.079}, "sites": [["Ti", "1a", 0, 0, 0], ["V", "2c", "1/3", "2/3", 0], ["B", "6k", 0.335, 0, 0.5]], "relaxed_in": "r²SCAN", "starting_structure": "a calculated one from the Alexandria database"}, "values": {"mean_charges_e": {"Ti": 1.52, "V": 1.31, "B": -0.69}, "mean_basin_volumes_Å3": {"Ti": 7.9, "V": 8.2, "B": 7.9}}, "ground_state": {"method": "r²SCAN", "program": "our DFT code", "energy_above_hull_meV_per_atom": 6, "magnetic_order": "none"}, "run_times": {"this_property": ["Our DFT code, r²SCAN single point with Bader charges (9 atoms, 1,600 k-points): 15 s on 4 vCPUs (AMD EPYC)."]}}